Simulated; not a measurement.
{"material": "amorphous Al₀.₅Y₀.₅O₀.₉₁N₀.₃₉ on GaN", "family": "amorphous insulators on GaN and silicon carbide", "design": {"channel": "GaN", "host": "Al", "guest": "Y", "share": 0.5, "nitrogen": 0.3}, "what": "one periodic stack of amorphous Al₀.₅Y₀.₅O₀.₉₁N₀.₃₉ and GaN(0001), with two interfaces", "formula": "Al26Ga120Y26H18N142O54", "method": "Quenched from the melt with the learned potential PET-MAD, and partly relaxed in r²SCAN with the channel's inner planes held. The barriers use this stack's line-up, HSE06 edges for the channel, and dielectric-dependent PBE0 edges for the vibrating glass. The channel is two mirrored halves, whose backs are capped with hydrogen and face each other across a gap.", "check_against_measurements": {"summary": "Barriers for holes were compared with 18 photoemission values from three groups, mostly of simple oxides on GaN. A change of insulator within one group's values was 0.63 eV off, against 1.03 eV for predicting no change, but among the metal oxides alone it was hardly better than predicting no change. Barriers for electrons failed the same check (1.6 eV off, no better than no change), and oxynitrides, the interface's own dipole and the other properties are unchecked.", "properties": {"barrier for holes": {"bar": "missed, with an error in a change of 0.63 eV, where 0.5 was allowed and predicting no change gives 1.03", "least_change_taken_as_resolved": "0.65 eV"}}, "failed": {"barrier for electrons": "an error in a change of 1.63 eV, against a bar of 0.50 and 1.60 for predicting no change"}}, "known_limit": "Against 12 measured cases on GaN and SiC, ten of this method's conduction edges were within about 0.8 eV, as often high as low. MgO's was about 3 eV too low, and that of an oxide of Al and Ti 1.5 eV too high. So a change in the barrier for electrons between insulators was no better than predicting none.", "caveats": ["By our own rule, a cell is partly crystallised if its cations' strongest Bragg peak is over half a perfect crystal's. Glassy ones have 0.15 to 0.4 of it, and some lie between.", "The hybrid's gaps of these glasses can miss those of real films by about 2 eV either way. Silica's is 9.9 eV against a measured 8.9 (Afanas'ev and Stesmans, 2000), and MgO's barriers on GaN are 2.3 eV for holes and 0.1 for electrons, against a measured 1.2 and 2.8 (Supardan and colleagues, 2019)."], "against_photoemission": "This very pair wasn't compared. In the check's Al₂O₃ on GaN, the insulator's conduction edge over the channel's valence edge is 0.13 eV above the median of 3 series of measurements (whose values span 0.8 eV), and the barrier for holes is within 0.1 eV of the median of 2 series of measurements (whose values span 0.8 eV). In the check's Al₀.₆₄Ti₀.₃₆O₁.₆₈ on GaN, the insulator's conduction edge over the channel's valence edge is 1.55 eV above one group's measured value, and the barrier for holes is 0.66 eV above one group's measured value. Nitrogen moves the valence edge, and this design may miss by another amount.", "quench_ps": 13.8, "partly_crystallised": false, "strongest_bragg_peak_of_the_cations": 0.178, "barriers_ev": {"electrons": 1.706, "holes": -0.299}, "r2scan_gap_at_one_k_point_ev": 1.029, "largest_force_left_ev_angstrom": 0.066, "structure_from_learned_potential": {"lattice_angstrom": [[9.567, 5.524, 0.0], [-9.567, 5.524, 0.0], [0.0, 0.0, 47.151]], "sites_fractional": [["Ga", 0.0049, 0.5109, 0.5942], ["Ga", 0.1747, 0.8417, 0.5972], ["Ga", 0.0035, 0.0014, 0.5877], ["Ga", 0.1696, 0.3383, 0.5932], ["Ga", 0.3362, 0.6647, 0.5945], ["Ga", 0.3414, 0.1759, 0.5951], ["Ga", 0.5117, 0.5095, 0.5909], ["Ga", 0.6751, 0.8448, 0.5967], ["Ga", 0.5058, 0.0089, 0.5944], ["Ga", 0.6733, 0.3398, 0.5926], ["Ga", 0.8319, 0.6714, 0.5991], ["Ga", 0.8427, 0.1778, 0.5987], ["N", 0.174, 0.6746, 0.582], ["N", 0.3372, 0.0068, 0.5819], ["N", 0.1717, 0.17, 0.5815], ["N", 0.3379, 0.5021, 0.5797], ["N", 0.5033, 0.838, 0.5829], ["N", 0.5057, 0.3379, 0.5801], ["N", 0.6764, 0.6818, 0.581], ["N", 0.8405, 0.011, 0.582], ["N", 0.6749, 0.1709, 0.5813], ["N", 0.837, 0.5087, 0.581], ["N", 0.0045, 0.835, 0.5818], ["N", 0.0044, 0.3418, 0.5816], ["Ga", 0.1677, 0.6676, 0.5402], ["Ga", 0.3333, 0.0002, 0.5403], ["Ga", 0.1691, 0.1684, 0.539], ["Ga", 0.3338, 0.5007, 0.539], ["Ga", 0.5005, 0.8337, 0.5406], ["Ga", 0.5008, 0.3334, 0.5391], ["Ga", 0.6697, 0.6699, 0.54], ["Ga", 0.832, 0.0015, 0.5397], ["Ga", 0.6681, 0.167, 0.5401], ["Ga", 0.8338, 0.5017, 0.54], ["Ga", 0.0001, 0.8306, 0.5399], ["Ga", 0.9994, 0.334, 0.5402], ["N", 0.0, 0.5, 0.5264], ["N", 0.1667, 0.8333, 0.5264], ["N", 0.0, 0.0, 0.5264], ["N", 0.1667, 0.3333, 0.5264], ["N", 0.3333, 0.6667, 0.5264], ["N", 0.3333, 0.1667, 0.5264], ["N", 0.5, 0.5, 0.5264], ["N", 0.6667, 0.8333, 0.5264], ["N", 0.5, 0.0, 0.5264], ["N", 0.6667, 0.3333, 0.5264], ["N", 0.8333, 0.6667, 0.5264], ["N", 0.8333, 0.1667, 0.5264], ["Ga", 0.0, 0.5, 0.4849], ["Ga", 0.1667, 0.8333, 0.4849], ["Ga", 0.0, 0.0, 0.4849], ["Ga", 0.1667, 0.3333, 0.4849], ["Ga", 0.3333, 0.6667, 0.4849], ["Ga", 0.3333, 0.1667, 0.4849], ["Ga", 0.5, 0.5, 0.4849], ["Ga", 0.6667, 0.8333, 0.4849], ["Ga", 0.5, 0.0, 0.4849], ["Ga", 0.6667, 0.3333, 0.4849], ["Ga", 0.8333, 0.6667, 0.4849], ["Ga", 0.8333, 0.1667, 0.4849], ["N", 0.1667, 0.6667, 0.4713], ["N", 0.3333, 1.0, 0.4713], ["N", 0.1667, 0.1667, 0.4713], ["N", 0.3333, 0.5, 0.4713], ["N", 0.5, 0.8333, 0.4713], ["N", 0.5, 0.3333, 0.4713], ["N", 0.6667, 0.6667, 0.4713], ["N", 0.8333, 1.0, 0.4713], ["N", 0.6667, 0.1667, 0.4713], ["N", 0.8333, 0.5, 0.4713], ["N", 0.0, 0.8333, 0.4713], ["N", 1.0, 0.3333, 0.4713], ["Ga", 0.1667, 0.6667, 0.4298], ["Ga", 0.3333, 1.0, 0.4298], ["Ga", 0.1667, 0.1667, 0.4298], ["Ga", 0.3333, 0.5, 0.4298], ["Ga", 0.5, 0.8333, 0.4298], ["Ga", 0.5, 0.3333, 0.4298], ["Ga", 0.6667, 0.6667, 0.4298], ["Ga", 0.8333, 1.0, 0.4298], ["Ga", 0.6667, 0.1667, 0.4298], ["Ga", 0.8333, 0.5, 0.4298], ["Ga", 0.0, 0.8333, 0.4298], ["Ga", 1.0, 0.3333, 0.4298], ["N", 0.0, 0.5, 0.4162], ["N", 0.1667, 0.8333, 0.4162], ["N", 0.0, 0.0, 0.4162], ["N", 0.1667, 0.3333, 0.4162], ["N", 0.3333, 0.6667, 0.4162], ["N", 0.3333, 0.1667, 0.4162], ["N", 0.5, 0.5, 0.4162], ["N", 0.6667, 0.8333, 0.4162], ["N", 0.5, 0.0, 0.4162], ["N", 0.6667, 0.3333, 0.4162], ["N", 0.8333, 0.6667, 0.4162], ["N", 0.8333, 0.1667, 0.4162], ["Ga", 0.0, 0.5, 0.3747], ["Ga", 0.1667, 0.8333, 0.3747], ["Ga", 0.0, 0.0, 0.3747], ["Ga", 0.1667, 0.3333, 0.3747], ["Ga", 0.3333, 0.6667, 0.3747], ["Ga", 0.3333, 0.1667, 0.3747], ["Ga", 0.5, 0.5, 0.3747], ["Ga", 0.6667, 0.8333, 0.3747], ["Ga", 0.5, 0.0, 0.3747], ["Ga", 0.6667, 0.3333, 0.3747], ["Ga", 0.8333, 0.6667, 0.3747], ["Ga", 0.8333, 0.1667, 0.3747], ["N", 0.1667, 0.6667, 0.3612], ["N", 0.3333, 1.0, 0.3612], ["N", 0.1667, 0.1667, 0.3612], ["N", 0.3333, 0.5, 0.3612], ["N", 0.5, 0.8333, 0.3612], ["N", 0.5, 0.3333, 0.3612], ["N", 0.6667, 0.6667, 0.3612], ["N", 0.8333, 1.0, 0.3612], ["N", 0.6667, 0.1667, 0.3612], ["N", 0.8333, 0.5, 0.3612], ["N", 0.0, 0.8333, 0.3612], ["N", 1.0, 0.3333, 0.3612], ["H", 0.3333, 1.0, 0.3395], ["H", 0.1667, 0.1667, 0.3395], ["H", 0.3333, 0.5, 0.3395], ["H", 0.5, 0.8333, 0.3395], ["H", 0.6667, 0.6667, 0.3395], ["H", 0.6667, 0.1667, 0.3395], ["H", 0.8333, 0.5, 0.3395], ["H", 0.0, 0.8333, 0.3395], ["H", 1.0, 0.3333, 0.3395], ["Ga", 0.9933, 0.4999, 0.0016], ["Ga", 0.1621, 0.8307, 0.0006], ["Ga", 0.9919, 0.9985, 0.9998], ["Ga", 0.1598, 0.3289, 0.9992], ["Ga", 0.329, 0.663, 0.0024], ["Ga", 0.3253, 0.1612, 0.0009], ["Ga", 0.494, 0.4988, 0.0005], ["Ga", 0.6627, 0.8332, 0.9994], ["Ga", 0.4961, 0.9964, 0.9993], ["Ga", 0.6597, 0.33, 0.9993], ["Ga", 0.8267, 0.6662, 0.9973], ["Ga", 0.8351, 0.1701, 0.0059], ["N", 0.1641, 0.666, 0.0137], ["N", 0.3304, 0.9963, 0.0139], ["N", 0.1603, 0.1646, 0.0137], ["N", 0.3267, 0.4957, 0.0137], ["N", 0.4953, 0.8296, 0.014], ["N", 0.4935, 0.3306, 0.0128], ["N", 0.6615, 0.6655, 0.013], ["N", 0.8278, 0.9965, 0.0152], ["N", 0.6609, 0.1659, 0.0142], ["N", 0.8239, 0.4993, 0.0129], ["N", 0.9938, 0.8294, 0.0131], ["N", 0.0029, 0.3394, 0.0152], ["Ga", 0.1665, 0.6671, 0.0555], ["Ga", 0.3333, 0.9993, 0.0551], ["Ga", 0.1656, 0.1664, 0.055], ["Ga", 0.3324, 0.4989, 0.0553], ["Ga", 0.5004, 0.8335, 0.0553], ["Ga", 0.4994, 0.333, 0.0548], ["Ga", 0.6668, 0.667, 0.0546], ["Ga", 0.8329, 0.9983, 0.0559], ["Ga", 0.6647, 0.1667, 0.0555], ["Ga", 0.8314, 0.5003, 0.0547], ["Ga", 0.9987, 0.8324, 0.0546], ["Ga", 0.002, 0.3351, 0.0561], ["N", 0.0, 0.5, 0.0687], ["N", 0.1667, 0.8333, 0.0687], ["N", 0.0, 0.0, 0.0687], ["N", 0.1667, 0.3333, 0.0687], ["N", 0.3333, 0.6667, 0.0687], ["N", 0.3333, 0.1667, 0.0687], ["N", 0.5, 0.5, 0.0687], ["N", 0.6667, 0.8333, 0.0687], ["N", 0.5, 0.0, 0.0687], ["N", 0.6667, 0.3333, 0.0687], ["N", 0.8333, 0.6667, 0.0687], ["N", 0.8333, 0.1667, 0.0687], ["Ga", 0.0, 0.5, 0.1102], ["Ga", 0.1667, 0.8333, 0.1102], ["Ga", 0.0, 0.0, 0.1102], ["Ga", 0.1667, 0.3333, 0.1102], ["Ga", 0.3333, 0.6667, 0.1102], ["Ga", 0.3333, 0.1667, 0.1102], ["Ga", 0.5, 0.5, 0.1102], ["Ga", 0.6667, 0.8333, 0.1102], ["Ga", 0.5, 0.0, 0.1102], ["Ga", 0.6667, 0.3333, 0.1102], ["Ga", 0.8333, 0.6667, 0.1102], ["Ga", 0.8333, 0.1667, 0.1102], ["N", 0.1667, 0.6667, 0.1237], ["N", 0.3333, 1.0, 0.1237], ["N", 0.1667, 0.1667, 0.1237], ["N", 0.3333, 0.5, 0.1237], ["N", 0.5, 0.8333, 0.1237], ["N", 0.5, 0.3333, 0.1237], ["N", 0.6667, 0.6667, 0.1237], ["N", 0.8333, 1.0, 0.1237], ["N", 0.6667, 0.1667, 0.1237], ["N", 0.8333, 0.5, 0.1237], ["N", 0.0, 0.8333, 0.1237], ["N", 1.0, 0.3333, 0.1237], ["Ga", 0.1667, 0.6667, 0.1652], ["Ga", 0.3333, 1.0, 0.1652], ["Ga", 0.1667, 0.1667, 0.1652], ["Ga", 0.3333, 0.5, 0.1652], ["Ga", 0.5, 0.8333, 0.1652], ["Ga", 0.5, 0.3333, 0.1652], ["Ga", 0.6667, 0.6667, 0.1652], ["Ga", 0.8333, 1.0, 0.1652], ["Ga", 0.6667, 0.1667, 0.1652], ["Ga", 0.8333, 0.5, 0.1652], ["Ga", 0.0, 0.8333, 0.1652], ["Ga", 1.0, 0.3333, 0.1652], ["N", 0.0, 0.5, 0.1788], ["N", 0.1667, 0.8333, 0.1788], ["N", 0.0, 0.0, 0.1788], ["N", 0.1667, 0.3333, 0.1788], ["N", 0.3333, 0.6667, 0.1788], ["N", 0.3333, 0.1667, 0.1788], ["N", 0.5, 0.5, 0.1788], ["N", 0.6667, 0.8333, 0.1788], ["N", 0.5, 0.0, 0.1788], ["N", 0.6667, 0.3333, 0.1788], ["N", 0.8333, 0.6667, 0.1788], ["N", 0.8333, 0.1667, 0.1788], ["Ga", 0.0, 0.5, 0.2203], ["Ga", 0.1667, 0.8333, 0.2203], ["Ga", 0.0, 0.0, 0.2203], ["Ga", 0.1667, 0.3333, 0.2203], ["Ga", 0.3333, 0.6667, 0.2203], ["Ga", 0.3333, 0.1667, 0.2203], ["Ga", 0.5, 0.5, 0.2203], ["Ga", 0.6667, 0.8333, 0.2203], ["Ga", 0.5, 0.0, 0.2203], ["Ga", 0.6667, 0.3333, 0.2203], ["Ga", 0.8333, 0.6667, 0.2203], ["Ga", 0.8333, 0.1667, 0.2203], ["N", 0.1667, 0.6667, 0.2339], ["N", 0.3333, 1.0, 0.2339], ["N", 0.1667, 0.1667, 0.2339], ["N", 0.3333, 0.5, 0.2339], ["N", 0.5, 0.8333, 0.2339], ["N", 0.5, 0.3333, 0.2339], ["N", 0.6667, 0.6667, 0.2339], ["N", 0.8333, 1.0, 0.2339], ["N", 0.6667, 0.1667, 0.2339], ["N", 0.8333, 0.5, 0.2339], ["N", 0.0, 0.8333, 0.2339], ["N", 1.0, 0.3333, 0.2339], ["H", 0.3333, 1.0, 0.2555], ["H", 0.1667, 0.1667, 0.2555], ["H", 0.3333, 0.5, 0.2555], ["H", 0.5, 0.8333, 0.2555], ["H", 0.6667, 0.6667, 0.2555], ["H", 0.6667, 0.1667, 0.2555], ["H", 0.8333, 0.5, 0.2555], ["H", 0.0, 0.8333, 0.2555], ["H", 1.0, 0.3333, 0.2555], ["Y", 0.4454, 0.3396, 0.7244], ["O", 0.3487, 0.6368, 0.6338], ["Y", 0.8438, 0.3504, 0.9348], ["N", 0.9272, 0.2571, 0.7927], ["Y", 0.3495, 0.5904, 0.7064], ["N", 0.189, 0.1278, 0.6881], ["Y", 0.0907, 0.2613, 0.6721], ["Y", 0.0581, 0.2809, 0.8319], ["N", 0.3748, 0.9247, 0.7734], ["O", 0.4576, 0.8079, 0.9086], ["O", 0.8519, 0.1829, 0.9675], ["N", 0.4899, 0.2003, 0.6856], ["O", 0.1225, 0.241, 0.8871], ["O", 0.1402, 0.9681, 0.8577], ["O", 0.0279, 0.1247, 0.7555], ["Al", 0.3191, 0.4833, 0.9456], ["N", 0.734, 0.9345, 0.794], ["O", 0.6539, 0.8363, 0.8627], ["Y", 0.0104, 0.9978, 0.7183], ["O", 0.222, 0.3414, 0.7978], ["O", 0.3264, 0.5085, 0.9084], ["Al", 0.3489, 0.2397, 0.6696], ["N", 0.0414, 0.7684, 0.81], ["O", 0.9862, 0.5216, 0.6339], ["O", 0.8521, 0.8409, 0.8423], ["N", 0.4209, 0.242, 0.7676], ["N", 0.9055, 0.3336, 0.7345], ["Al", 0.657, 0.8556, 0.7087], ["Y", 0.4346, 0.5216, 0.7869], ["Y", 0.103, 0.353, 0.7531], ["O", 0.6568, 0.5204, 0.7133], ["Al", 0.1603, 0.4196, 0.89], ["O", 0.47, 0.4983, 0.961], ["N", 0.8655, 0.2064, 0.6391], ["Y", 0.1466, 0.6521, 0.935], ["Al", 0.8152, 0.2926, 0.7671], ["O", 0.6445, 0.3241, 0.9589], ["N", 0.8357, 0.6762, 0.6382], ["Al", 0.999, 0.6873, 0.6484], ["O", 0.1692, 0.3372, 0.9592], ["N", 0.5145, 0.985, 0.9592], ["Y", 0.7496, 0.2757, 0.8268], ["O", 0.6615, 0.9993, 0.6879], ["Al", 0.5375, 0.4178, 0.842], ["Y", 0.9929, 0.1564, 0.9278], ["O", 0.688, 0.895, 0.6348], ["N", 0.1746, 0.4921, 0.8549], ["O", 0.7946, 0.6763, 0.9576], ["O", 0.8299, 0.3893, 0.6822], ["O", 0.6497, 0.6082, 0.888], ["O", 0.1563, 0.9968, 0.913], ["O", 0.9086, 0.6424, 0.7496], ["O", 0.3775, 0.194, 0.634], ["O", 0.556, 0.1329, 0.8093], ["Al", 0.8457, 0.3603, 0.6469], ["O", 0.9115, 0.7244, 0.8812], ["O", 0.4931, 0.5419, 0.8337], ["O", 0.3344, 0.6539, 0.959], ["O", 0.3408, 0.7931, 0.6914], ["Y", 0.1299, 0.7904, 0.7643], ["N", 0.7165, 0.4594, 0.8435], ["O", 0.2002, 0.3437, 0.6315], ["Al", 0.0207, 0.9004, 0.829], ["Y", 0.4403, 0.6447, 0.8678], ["Y", 0.2638, 0.1731, 0.7993], ["Y", 0.4752, 0.8357, 0.6561], ["Y", 0.6535, 0.0201, 0.8824], ["O", 0.1548, 0.8302, 0.9604], ["O", 0.0329, 0.7152, 0.6847], ["Al", 0.675, 0.8046, 0.7646], ["Y", 0.8131, 0.6007, 0.7988], ["Y", 0.2328, 0.9187, 0.6877], ["O", 0.7948, 0.4067, 0.7898], ["O", 0.027, 0.0569, 0.8125], ["N", 0.7826, 0.8324, 0.7304], ["N", 0.3878, 0.8143, 0.851], ["O", 0.21, 0.6465, 0.7459], ["N", 0.8076, 0.1186, 0.8469], ["N", 0.1721, 0.7562, 0.8924], ["O", 0.3828, 0.2582, 0.8406], ["O", 0.1331, 0.4402, 0.6995], ["O", 0.0507, 0.427, 0.9157], ["Al", 0.3598, 0.4853, 0.6435], ["O", 0.9147, 0.0521, 0.6816], ["Al", 0.4893, 0.1214, 0.773], ["Y", 0.6193, 0.4908, 0.931], ["O", 0.5337, 0.8024, 0.7384], ["Al", 0.1417, 0.978, 0.9499], ["Al", 0.8199, 0.8413, 0.9452], ["O", 0.9838, 0.5187, 0.9633], ["Al", 0.0844, 0.8558, 0.8882], ["N", 0.6672, 0.856, 0.9582], ["Al", 0.7806, 0.7893, 0.8785], ["Al", 0.788, 0.0378, 0.658], ["Al", 0.777, 0.9467, 0.8331], ["Al", 0.775, 0.549, 0.8773], ["O", 0.6432, 0.1728, 0.7531], ["Y", 0.6971, 0.2064, 0.708], ["N", 0.6597, 0.6326, 0.7727], ["N", 0.9868, 0.9882, 0.9596], ["Y", 0.2827, 0.1739, 0.8818], ["O", 0.4508, 0.3014, 0.9102], ["O", 0.456, 0.0477, 0.8922], ["Y", 0.5038, 0.9131, 0.8106], ["N", 0.7759, 0.132, 0.9177], ["Y", 0.9976, 0.5337, 0.7115], ["Y", 0.1589, 0.6823, 0.8451], ["Y", 0.6523, 0.5845, 0.6677], ["Al", 0.7036, 0.043, 0.9514], ["Al", 0.9125, 0.0833, 0.7851], ["O", 0.3423, 0.459, 0.7425], ["O", 0.5188, 0.5183, 0.6293], ["Al", 0.4875, 0.8126, 0.9457], ["O", 0.5037, 0.0259, 0.6343], ["N", 0.3808, 0.4224, 0.6786], ["Al", 0.7577, 0.6507, 0.7385], ["O", 0.6785, 0.3243, 0.6324], ["O", 0.3004, 0.1214, 0.9623], ["O", 0.5657, 0.7215, 0.6835], ["O", 0.1492, 0.918, 0.7294], ["O", 0.8423, 0.8962, 0.909], ["Al", 0.382, 0.777, 0.7576], ["Y", 0.47, 0.141, 0.9349], ["Al", 0.5249, 0.1839, 0.648], ["O", 0.7727, 0.4537, 0.9064], ["O", 0.1625, 0.83, 0.6361], ["O", 0.426, 0.7101, 0.788], ["Al", 0.3589, 0.8656, 0.8865]]}, "structure_after_r2scan": {"lattice_angstrom": [[9.567, 5.524, 0.0], [-9.567, 5.524, 0.0], [0.0, 0.0, 47.151]], "sites_fractional": [["Ga", 0.0039, 0.507, 0.5944], ["Ga", 0.1733, 0.8378, 0.5972], ["Ga", 0.0031, 0.9987, 0.5884], ["Ga", 0.1688, 0.3355, 0.5934], ["Ga", 0.3355, 0.6609, 0.5949], ["Ga", 0.3409, 0.1727, 0.5954], ["Ga", 0.5108, 0.5061, 0.5914], ["Ga", 0.6738, 0.8412, 0.5968], ["Ga", 0.5046, 0.005, 0.5946], ["Ga", 0.6726, 0.3368, 0.593], ["Ga", 0.8309, 0.6679, 0.5992], ["Ga", 0.841, 0.1737, 0.5988], ["N", 0.1735, 0.6709, 0.582], ["N", 0.3362, 0.0037, 0.5819], ["N", 0.1714, 0.1675, 0.5816], ["N", 0.3375, 0.4992, 0.5797], ["N", 0.502, 0.8346, 0.5828], ["N", 0.5054, 0.3352, 0.5802], ["N", 0.675, 0.6784, 0.5811], ["N", 0.8397, 0.0077, 0.5819], ["N", 0.6733, 0.1677, 0.5813], ["N", 0.8363, 0.505, 0.5809], ["N", 0.0039, 0.8324, 0.5819], ["N", 0.0035, 0.3384, 0.5816], ["Ga", 0.1677, 0.6673, 0.5405], ["Ga", 0.3332, 0.9999, 0.5405], ["Ga", 0.1689, 0.168, 0.5394], ["Ga", 0.3338, 0.5005, 0.5392], ["Ga", 0.5001, 0.8333, 0.5408], ["Ga", 0.5009, 0.3332, 0.5394], ["Ga", 0.6695, 0.6695, 0.5402], ["Ga", 0.8323, 0.0014, 0.54], ["Ga", 0.6679, 0.1667, 0.5403], ["Ga", 0.8336, 0.5012, 0.5402], ["Ga", 1.0, 0.8304, 0.5402], ["Ga", 0.9993, 0.3337, 0.5404], ["N", 0.0, 0.5, 0.5264], ["N", 0.1667, 0.8333, 0.5264], ["N", 0.0, 0.0, 0.5264], ["N", 0.1667, 0.3333, 0.5264], ["N", 0.3333, 0.6667, 0.5264], ["N", 0.3333, 0.1667, 0.5264], ["N", 0.5, 0.5, 0.5264], ["N", 0.6667, 0.8333, 0.5264], ["N", 0.5, 0.0, 0.5264], ["N", 0.6667, 0.3333, 0.5264], ["N", 0.8333, 0.6667, 0.5264], ["N", 0.8333, 0.1667, 0.5264], ["Ga", 0.0, 0.5, 0.4849], ["Ga", 0.1667, 0.8333, 0.4849], ["Ga", 0.0, 0.0, 0.4849], ["Ga", 0.1667, 0.3333, 0.4849], ["Ga", 0.3333, 0.6667, 0.4849], ["Ga", 0.3333, 0.1667, 0.4849], ["Ga", 0.5, 0.5, 0.4849], ["Ga", 0.6667, 0.8333, 0.4849], ["Ga", 0.5, 0.0, 0.4849], ["Ga", 0.6667, 0.3333, 0.4849], ["Ga", 0.8333, 0.6667, 0.4849], ["Ga", 0.8333, 0.1667, 0.4849], ["N", 0.1667, 0.6667, 0.4713], ["N", 0.3333, 1.0, 0.4713], ["N", 0.1667, 0.1667, 0.4713], ["N", 0.3333, 0.5, 0.4713], ["N", 0.5, 0.8333, 0.4713], ["N", 0.5, 0.3333, 0.4713], ["N", 0.6667, 0.6667, 0.4713], ["N", 0.8333, 1.0, 0.4713], ["N", 0.6667, 0.1667, 0.4713], ["N", 0.8333, 0.5, 0.4713], ["N", 0.0, 0.8333, 0.4713], ["N", 1.0, 0.3333, 0.4713], ["Ga", 0.1667, 0.6667, 0.4298], ["Ga", 0.3333, 1.0, 0.4298], ["Ga", 0.1667, 0.1667, 0.4298], ["Ga", 0.3333, 0.5, 0.4298], ["Ga", 0.5, 0.8333, 0.4298], ["Ga", 0.5, 0.3333, 0.4298], ["Ga", 0.6667, 0.6667, 0.4298], ["Ga", 0.8333, 1.0, 0.4298], ["Ga", 0.6667, 0.1667, 0.4298], ["Ga", 0.8333, 0.5, 0.4298], ["Ga", 0.0, 0.8333, 0.4298], ["Ga", 1.0, 0.3333, 0.4298], ["N", 0.0, 0.5, 0.4162], ["N", 0.1667, 0.8333, 0.4162], ["N", 0.0, 0.0, 0.4162], ["N", 0.1667, 0.3333, 0.4162], ["N", 0.3333, 0.6667, 0.4162], ["N", 0.3333, 0.1667, 0.4162], ["N", 0.5, 0.5, 0.4162], ["N", 0.6667, 0.8333, 0.4162], ["N", 0.5, 0.0, 0.4162], ["N", 0.6667, 0.3333, 0.4162], ["N", 0.8333, 0.6667, 0.4162], ["N", 0.8333, 0.1667, 0.4162], ["Ga", 0.0, 0.5, 0.3747], ["Ga", 0.1667, 0.8333, 0.3747], ["Ga", 0.0, 0.0, 0.3747], ["Ga", 0.1667, 0.3333, 0.3747], ["Ga", 0.3333, 0.6667, 0.3747], ["Ga", 0.3333, 0.1667, 0.3747], ["Ga", 0.5, 0.5, 0.3747], ["Ga", 0.6667, 0.8333, 0.3747], ["Ga", 0.5, 0.0, 0.3747], ["Ga", 0.6667, 0.3333, 0.3747], ["Ga", 0.8333, 0.6667, 0.3747], ["Ga", 0.8333, 0.1667, 0.3747], ["N", 0.1667, 0.6667, 0.3612], ["N", 0.3333, 1.0, 0.3612], ["N", 0.1667, 0.1667, 0.3612], ["N", 0.3333, 0.5, 0.3612], ["N", 0.5, 0.8333, 0.3612], ["N", 0.5, 0.3333, 0.3612], ["N", 0.6667, 0.6667, 0.3612], ["N", 0.8333, 1.0, 0.3612], ["N", 0.6667, 0.1667, 0.3612], ["N", 0.8333, 0.5, 0.3612], ["N", 0.0, 0.8333, 0.3612], ["N", 1.0, 0.3333, 0.3612], ["H", 0.3333, 1.0, 0.3395], ["H", 0.1667, 0.1667, 0.3395], ["H", 0.3333, 0.5, 0.3395], ["H", 0.5, 0.8333, 0.3395], ["H", 0.6667, 0.6667, 0.3395], ["H", 0.6667, 0.1667, 0.3395], ["H", 0.8333, 0.5, 0.3395], ["H", 0.0, 0.8333, 0.3395], ["H", 1.0, 0.3333, 0.3395], ["Ga", 0.9941, 0.4991, 0.0013], ["Ga", 0.1627, 0.8292, 0.0], ["Ga", 0.991, 0.9963, 0.999], ["Ga", 0.1611, 0.3282, 0.9994], ["Ga", 0.3289, 0.6612, 0.0021], ["Ga", 0.3243, 0.159, 0.0005], ["Ga", 0.4953, 0.4982, 0.9999], ["Ga", 0.6622, 0.8315, 0.9995], ["Ga", 0.4972, 0.9949, 0.9993], ["Ga", 0.66, 0.3288, 0.999], ["Ga", 0.8269, 0.6647, 0.9973], ["Ga", 0.8351, 0.1689, 0.0058], ["N", 0.1646, 0.665, 0.0137], ["N", 0.3308, 0.9951, 0.0138], ["N", 0.1597, 0.1625, 0.0135], ["N", 0.3281, 0.495, 0.0137], ["N", 0.4947, 0.8275, 0.0141], ["N", 0.4931, 0.3291, 0.0125], ["N", 0.6619, 0.6642, 0.0131], ["N", 0.8282, 0.9954, 0.0151], ["N", 0.6617, 0.1654, 0.0142], ["N", 0.8245, 0.4981, 0.0129], ["N", 0.9947, 0.8283, 0.0129], ["N", 0.0034, 0.3383, 0.0151], ["Ga", 0.1667, 0.6671, 0.0553], ["Ga", 0.3333, 0.9991, 0.0549], ["Ga", 0.1654, 0.166, 0.0548], ["Ga", 0.3327, 0.499, 0.0551], ["Ga", 0.5001, 0.8332, 0.0552], ["Ga", 0.4992, 0.3328, 0.0545], ["Ga", 0.6667, 0.6667, 0.0545], ["Ga", 0.833, 0.9981, 0.0557], ["Ga", 0.6647, 0.1667, 0.0553], ["Ga", 0.8314, 0.5003, 0.0545], ["Ga", 0.9988, 0.8324, 0.0544], ["Ga", 0.002, 0.3351, 0.0559], ["N", 0.0, 0.5, 0.0687], ["N", 0.1667, 0.8333, 0.0687], ["N", 0.0, 0.0, 0.0687], ["N", 0.1667, 0.3333, 0.0687], ["N", 0.3333, 0.6667, 0.0687], ["N", 0.3333, 0.1667, 0.0687], ["N", 0.5, 0.5, 0.0687], ["N", 0.6667, 0.8333, 0.0687], ["N", 0.5, 0.0, 0.0687], ["N", 0.6667, 0.3333, 0.0687], ["N", 0.8333, 0.6667, 0.0687], ["N", 0.8333, 0.1667, 0.0687], ["Ga", 0.0, 0.5, 0.1102], ["Ga", 0.1667, 0.8333, 0.1102], ["Ga", 0.0, 0.0, 0.1102], ["Ga", 0.1667, 0.3333, 0.1102], ["Ga", 0.3333, 0.6667, 0.1102], ["Ga", 0.3333, 0.1667, 0.1102], ["Ga", 0.5, 0.5, 0.1102], ["Ga", 0.6667, 0.8333, 0.1102], ["Ga", 0.5, 0.0, 0.1102], ["Ga", 0.6667, 0.3333, 0.1102], ["Ga", 0.8333, 0.6667, 0.1102], ["Ga", 0.8333, 0.1667, 0.1102], ["N", 0.1667, 0.6667, 0.1237], ["N", 0.3333, 1.0, 0.1237], ["N", 0.1667, 0.1667, 0.1237], ["N", 0.3333, 0.5, 0.1237], ["N", 0.5, 0.8333, 0.1237], ["N", 0.5, 0.3333, 0.1237], ["N", 0.6667, 0.6667, 0.1237], ["N", 0.8333, 1.0, 0.1237], ["N", 0.6667, 0.1667, 0.1237], ["N", 0.8333, 0.5, 0.1237], ["N", 0.0, 0.8333, 0.1237], ["N", 1.0, 0.3333, 0.1237], ["Ga", 0.1667, 0.6667, 0.1652], ["Ga", 0.3333, 1.0, 0.1652], ["Ga", 0.1667, 0.1667, 0.1652], ["Ga", 0.3333, 0.5, 0.1652], ["Ga", 0.5, 0.8333, 0.1652], ["Ga", 0.5, 0.3333, 0.1652], ["Ga", 0.6667, 0.6667, 0.1652], ["Ga", 0.8333, 1.0, 0.1652], ["Ga", 0.6667, 0.1667, 0.1652], ["Ga", 0.8333, 0.5, 0.1652], ["Ga", 0.0, 0.8333, 0.1652], ["Ga", 1.0, 0.3333, 0.1652], ["N", 0.0, 0.5, 0.1788], ["N", 0.1667, 0.8333, 0.1788], ["N", 0.0, 0.0, 0.1788], ["N", 0.1667, 0.3333, 0.1788], ["N", 0.3333, 0.6667, 0.1788], ["N", 0.3333, 0.1667, 0.1788], ["N", 0.5, 0.5, 0.1788], ["N", 0.6667, 0.8333, 0.1788], ["N", 0.5, 0.0, 0.1788], ["N", 0.6667, 0.3333, 0.1788], ["N", 0.8333, 0.6667, 0.1788], ["N", 0.8333, 0.1667, 0.1788], ["Ga", 0.0, 0.5, 0.2203], ["Ga", 0.1667, 0.8333, 0.2203], ["Ga", 0.0, 0.0, 0.2203], ["Ga", 0.1667, 0.3333, 0.2203], ["Ga", 0.3333, 0.6667, 0.2203], ["Ga", 0.3333, 0.1667, 0.2203], ["Ga", 0.5, 0.5, 0.2203], ["Ga", 0.6667, 0.8333, 0.2203], ["Ga", 0.5, 0.0, 0.2203], ["Ga", 0.6667, 0.3333, 0.2203], ["Ga", 0.8333, 0.6667, 0.2203], ["Ga", 0.8333, 0.1667, 0.2203], ["N", 0.1667, 0.6667, 0.2339], ["N", 0.3333, 1.0, 0.2339], ["N", 0.1667, 0.1667, 0.2339], ["N", 0.3333, 0.5, 0.2339], ["N", 0.5, 0.8333, 0.2339], ["N", 0.5, 0.3333, 0.2339], ["N", 0.6667, 0.6667, 0.2339], ["N", 0.8333, 1.0, 0.2339], ["N", 0.6667, 0.1667, 0.2339], ["N", 0.8333, 0.5, 0.2339], ["N", 0.0, 0.8333, 0.2339], ["N", 1.0, 0.3333, 0.2339], ["H", 0.3333, 1.0, 0.2555], ["H", 0.1667, 0.1667, 0.2555], ["H", 0.3333, 0.5, 0.2555], ["H", 0.5, 0.8333, 0.2555], ["H", 0.6667, 0.6667, 0.2555], ["H", 0.6667, 0.1667, 0.2555], ["H", 0.8333, 0.5, 0.2555], ["H", 0.0, 0.8333, 0.2555], ["H", 1.0, 0.3333, 0.2555], ["Y", 0.4425, 0.3271, 0.7258], ["O", 0.3495, 0.6304, 0.6338], ["Y", 0.8455, 0.3437, 0.9352], ["N", 0.927, 0.2444, 0.7924], ["Y", 0.347, 0.5774, 0.707], ["N", 0.1855, 0.1119, 0.6868], ["Y", 0.0919, 0.2511, 0.6725], ["Y", 0.0567, 0.2699, 0.8309], ["N", 0.3737, 0.9103, 0.7729], ["O", 0.4534, 0.802, 0.909], ["O", 0.8523, 0.1791, 0.9675], ["N", 0.4898, 0.1926, 0.6856], ["O", 0.126, 0.2364, 0.8875], ["O", 0.1465, 0.9692, 0.8562], ["O", 0.0151, 0.1122, 0.7526], ["Al", 0.3219, 0.4809, 0.9452], ["N", 0.736, 0.9223, 0.7931], ["O", 0.6485, 0.8198, 0.8613], ["Y", 0.0052, 0.983, 0.7171], ["O", 0.2283, 0.3274, 0.8001], ["O", 0.3267, 0.5038, 0.9081], ["Al", 0.3478, 0.2294, 0.6701], ["N", 0.0425, 0.7571, 0.8101], ["O", 0.9845, 0.5145, 0.6337], ["O", 0.8573, 0.8394, 0.842], ["N", 0.411, 0.222, 0.768], ["N", 0.9027, 0.3221, 0.7341], ["Al", 0.6524, 0.8415, 0.7087], ["Y", 0.4353, 0.5104, 0.7876], ["Y", 0.1002, 0.3398, 0.7526], ["O", 0.654, 0.5052, 0.7134], ["Al", 0.1604, 0.4132, 0.8893], ["O", 0.4745, 0.4982, 0.9604], ["N", 0.8619, 0.1991, 0.639], ["Y", 0.1462, 0.6462, 0.9336], ["Al", 0.8128, 0.2762, 0.7667], ["O", 0.6457, 0.3206, 0.9587], ["N", 0.8333, 0.6676, 0.6382], ["Al", 0.9968, 0.6788, 0.6485], ["O", 0.1737, 0.3355, 0.9596], ["N", 0.5171, 0.9824, 0.9595], ["Y", 0.7407, 0.2629, 0.8263], ["O", 0.6592, 0.9879, 0.688], ["Al", 0.5623, 0.4453, 0.8487], ["Y", 0.0003, 0.1619, 0.9283], ["O", 0.6855, 0.8894, 0.6346], ["N", 0.1719, 0.4855, 0.8543], ["O", 0.7933, 0.6711, 0.958], ["O", 0.8291, 0.3831, 0.6823], ["O", 0.6444, 0.577, 0.8826], ["O", 0.1531, 0.991, 0.9123], ["O", 0.9092, 0.6306, 0.7492], ["O", 0.379, 0.1898, 0.634], ["O", 0.5421, 0.1183, 0.8096], ["Al", 0.8451, 0.354, 0.6473], ["O", 0.9136, 0.7224, 0.8812], ["O", 0.5031, 0.5479, 0.8331], ["O", 0.3339, 0.6497, 0.9593], ["O", 0.3371, 0.7814, 0.6915], ["Y", 0.1322, 0.7839, 0.7641], ["N", 0.7337, 0.4581, 0.843], ["O", 0.1986, 0.3389, 0.6315], ["Al", 0.0231, 0.8941, 0.8275], ["Y", 0.4299, 0.6364, 0.8656], ["Y", 0.2867, 0.1705, 0.8051], ["Y", 0.4733, 0.8279, 0.6569], ["Y", 0.656, 0.0051, 0.8827], ["O", 0.1551, 0.825, 0.96], ["O", 0.0297, 0.7049, 0.6846], ["Al", 0.6764, 0.7912, 0.7639], ["Y", 0.8142, 0.5862, 0.7978], ["Y", 0.2292, 0.9083, 0.6878], ["O", 0.7862, 0.3877, 0.7888], ["O", 0.0372, 0.048, 0.8098], ["N", 0.7788, 0.8158, 0.7292], ["N", 0.3866, 0.8089, 0.8507], ["O", 0.2075, 0.6339, 0.7459], ["N", 0.7992, 0.1027, 0.8464], ["N", 0.1706, 0.7512, 0.8915], ["O", 0.411, 0.2785, 0.8454], ["O", 0.1312, 0.4278, 0.7002], ["O", 0.0519, 0.4165, 0.916], ["Al", 0.3587, 0.4775, 0.644], ["O", 0.9132, 0.0429, 0.6807], ["Al", 0.4843, 0.1057, 0.7724], ["Y", 0.6235, 0.4855, 0.9301], ["O", 0.5301, 0.7855, 0.7386], ["Al", 0.1385, 0.9708, 0.9491], ["Al", 0.8148, 0.8335, 0.9449], ["O", 0.9875, 0.5139, 0.9631], ["Al", 0.0876, 0.855, 0.8867], ["N", 0.6654, 0.8511, 0.9587], ["Al", 0.7737, 0.7716, 0.8763], ["Al", 0.7855, 0.0303, 0.658], ["Al", 0.772, 0.9334, 0.8321], ["Al", 0.7964, 0.5433, 0.8766], ["O", 0.6392, 0.1554, 0.7532], ["Y", 0.696, 0.1979, 0.7081], ["N", 0.6596, 0.6192, 0.7723], ["N", 0.9835, 0.982, 0.9588], ["Y", 0.2907, 0.1736, 0.8822], ["O", 0.4532, 0.2973, 0.9121], ["O", 0.4533, 0.0416, 0.8928], ["Y", 0.505, 0.9029, 0.81], ["N", 0.7807, 0.1263, 0.9176], ["Y", 0.9968, 0.5251, 0.7125], ["Y", 0.1581, 0.6772, 0.8437], ["Y", 0.6508, 0.572, 0.6682], ["Al", 0.7056, 0.0381, 0.9511], ["Al", 0.9152, 0.0708, 0.7841], ["O", 0.34, 0.4452, 0.7429], ["O", 0.5173, 0.5109, 0.6296], ["Al", 0.4865, 0.8089, 0.9457], ["O", 0.5011, 0.018, 0.6342], ["N", 0.3763, 0.4106, 0.6787], ["Al", 0.7567, 0.6369, 0.7381], ["O", 0.6777, 0.3179, 0.6326], ["O", 0.2964, 0.1139, 0.9622], ["O", 0.5609, 0.7096, 0.6831], ["O", 0.1455, 0.9058, 0.729], ["O", 0.8134, 0.8635, 0.9085], ["Al", 0.379, 0.7609, 0.7581], ["Y", 0.4683, 0.1331, 0.9351], ["Al", 0.5241, 0.1764, 0.6482], ["O", 0.7866, 0.4571, 0.9075], ["O", 0.16, 0.8208, 0.6358], ["O", 0.4182, 0.6945, 0.789], ["Al", 0.3581, 0.8607, 0.886]]}, "definitions": "The barrier for holes is the channel's valence edge less the insulator's, and that for electrons is the insulator's conduction edge less the channel's. By our own rule, the glass's valence edge passes over one filled level for every 20 anions, which in oxides usually puts it 0.2 to 0.7 eV under the highest, and with nitrogen can put it further. Its conduction edge passes over up to as many empty levels that are spread over fewer than ten atoms.", "run_times": ["r²SCAN and HSE06 on the channel's crystal (4 atoms): 11 s on 16 vCPUs (Intel Xeon).", "melt, quench and vibrations of the glass with PET-MAD, 6 runs (115 atoms): 1,921 to 2,009 s each on 4 vCPUs (AMD EPYC).", "r²SCAN relaxation of the glass in the DFT code, 6 runs (115 atoms): 174 to 1,419 s each on 16 vCPUs (Intel Xeon).", "levels of the glass in the DFT code, once with HSE06 and twice with dielectric-dependent PBE0, 6 runs (115 atoms): 298 to 704 s each on 16 vCPUs (Intel Xeon).", "melt and quench of the insulator on the channel with PET-MAD, 10 runs (296 atoms): 566 to 2,325 s each on 16 vCPUs (AMD EPYC, Intel Xeon).", "r²SCAN relaxation of the stack in the DFT code, 10 runs (386 atoms): 431 to 2,067 s each on 16 vCPUs (Intel Xeon)."]}